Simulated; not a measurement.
{"material": "TiCu on diamond(111)", "family": "contacts to diamond", "design": {"semiconductor": "diamond", "face": "(111)", "contact": "TiCu", "termination": null}, "name": "TiCu on diamond(111)", "semiconductor": "diamond", "semiconductor_face": "(111)", "contact": "TiCu", "contact_structure": "relaxed from COD 1524654", "contact_space_group": "P4/nmm", "spin": "none, so any magnetic order is left out", "terminating_element": null, "segregated_element": null, "method": "Periodic cells of alternating semiconductor and contact, each with two interfaces and its own orientation of the contact, which takes the strain. The learned potential PET-MAD chose each cell's endings and arrangement. Our DFT code then relaxed all but the semiconductor's middle in r²SCAN (PAW, 480 eV). A barrier joins r²SCAN's Fermi level to the bulk's HSE06 band edges through the electrostatic potential in that middle, with spin–orbit coupling in the valence edge. It and the interface energy are means of the cell's two interfaces. The interface energy is against the bulk semiconductor and the strained contact, whose strain energy is the learned potential's, at the chemical potentials given, which are in the middle of any range that is left free, and against the pure element for any added atoms. That with no reservoir has each cell at the potentials that favour it least, of those that the two crystals allow. A relaxation has settled once its forces are under 0.12 eV/Å and the next step promises under 0.03 eV, or once they are under 0.35 eV/Å and two steps have gained under 0.03 eV.", "check_against_measurements": {"summary": "This method failed its comparison with measurements on such contacts. Against published hole barriers of 38 contacts on bare or terminated diamond, it was 0.62 eV off (root mean square), and 0.31 eV too high on average. The difference between two contacts or terminations was 0.66 eV off, which ties with the 0.67 eV of predicting none. Compounds and interface energies are unchecked. That comparison came before terminated faces were made to keep their order, and a rerun of most of those cases was no better. The calculated gap is 5.30 eV, against a measured 5.47 (as quoted by Baumann and Nemanich, Journal of Applied Physics 83, 2072, 1998). So these values are this method's, and aren't known to be a real contact's.", "properties": {}}, "notes": ["every interface is clean and at 0 K; the search lets the outer 3 to 4 Å of each crystal mix, which for a reactive metal can take up most or all of the contact, as that may be only 11 Å thick", "the search is short and can miss the lowest arrangement, and the barriers have no image lowering or band bending", "the k-mesh is shifted to leave out the zone's centre, so states at a band's very edge aren't sampled; a negative barrier means that the Fermi level lies in the band, and its size is rough", "VASP supplied the band edges' small steps from the k-mesh to the true extrema, and the spin–orbit shift"], "electron_barrier_eV": 3.89, "hole_barrier_eV": 1.41, "hse06_band_gap_eV": 5.3, "interface_energy_J_per_m2": 1.8, "interface_energy_with_no_reservoir_J_per_m2": 2.06, "values_are": "means over the cells", "cells_without_a_result": 0, "barrier_standard_error_eV": 0.1, "barrier_standard_error_is": "from the 0.14 eV by which such a contact's cells usually scatter", "chemical_potentials_against_the_elements_eV": {"C": 0.0, "Ti": -0.15, "Cu": -0.15}, "cells": [{"contact_face": "(001)", "contact_strains_percent": [-0.5, -4.3], "area_angstrom2": 27.4, "formula": "C102Cu12Ti18", "electron_barrier_eV": 3.96, "hole_barrier_eV": 1.33, "interface_energy_J_per_m2": 1.63, "k_mesh": [6, 4, 1], "largest_force_eV_per_angstrom": 0.186, "relaxation_settled": true, "thickest_mixed_layer_angstrom": 0.0, "contact_atoms": 30, "contact_atoms_over_3.6_angstrom_from_the_semiconductors": 18, "structure_from_the_learned_potential": {"lattice_angstrom": [[0.0, 4.361, 0.0], [-6.294, -2.18, 0.0], [-2.525, -2.06, 36.762]], "species": ["Cu", "Cu", "Cu", "Ti", "Ti", "Ti", "Ti", "Ti", "Ti", "C", "C", "C", "C", "C", "C", "C", "C", "C", "C", "C", "C", "C", "C", "C", "C", "C", "C", "C", "C", "C", "C", "C", "C", "C", "C", "C", "C", "C", "C", "C", "C", "C", "C", "C", "C", "C", "C", "C", "C", "C", "C", "C", "C", "C", "C", "C", "C", "C", "C", "C", "C", "C", "C", "C", "C", "C", "C", "C", "C", "C", "C", "C", "C", "C", "C", "C", "C", "C", "C", "C", "C", "C", "C", "C", "C", "C", "C", "C", "C", "C", "C", "C", "C", "C", "C", "C", "C", "C", "C", "C", "C", "C", "C", "C", "C", "C", "C", "C", "C", "C", "C", "Ti", "Ti", "Ti", "Ti", "Ti", "Ti", "Cu", "Cu", "Cu", "Cu", "Cu", "Cu", "Ti", "Ti", "Ti", "Ti", "Ti", "Ti", "Cu", "Cu", "Cu"], "cartesian_positions_angstrom": [[-4.23, 1.354, -15.746], [-2.061, 3.532, -15.744], [0.001, 1.468, -15.737], [-2.119, 1.375, -14.308], [-4.174, -0.804, -14.305], [0.004, 3.638, -14.135], [0.002, 1.645, -12.316], [-2.213, 3.236, -12.306], [-4.071, 1.053, -12.304], [-6.285, 1.766, -12.13], [-6.287, 2.136, -10.598], [-2.538, 0.022, -10.538], [-3.744, 2.204, -10.539], [-1.244, 2.175, -10.517], [-5.042, 0.004, -10.517], [-1.27, 0.72, -10.058], [-5.012, -1.453, -10.061], [-2.507, 2.908, -10.034], [-3.773, 0.727, -10.034], [0.002, 2.89, -9.988], [-1.252, 0.721, -8.484], [-5.044, -1.463, -8.482], [-2.508, 2.918, -8.473], [-3.772, 0.731, -8.476], [0.003, 2.913, -8.456], [-2.512, 1.46, -7.976], [-3.78, -0.727, -7.973], [-0.0, 1.456, -7.966], [-5.028, 1.448, -7.96], [-1.253, 3.637, -7.955], [-3.775, -0.724, -6.424], [-2.515, 1.454, -6.431], [-0.002, 1.447, -6.422], [-5.025, 1.458, -6.419], [-1.26, 3.638, -6.413], [-3.766, 2.187, -5.908], [-2.518, 0.004, -5.907], [-6.288, 2.177, -5.902], [-5.037, -0.002, -5.913], [-1.26, 2.179, -5.913], [-3.775, 2.18, -4.367], [-2.515, 0.005, -4.368], [0.004, 4.363, -4.364], [-5.036, 0.001, -4.373], [-1.259, 2.181, -4.376], [-5.032, -1.451, -3.852], [-2.514, 2.91, -3.855], [-3.776, 0.724, -3.85], [-0.002, 2.907, -3.855], [-1.254, 0.731, -3.853], [-5.036, -1.454, -2.313], [-2.518, 2.907, -2.313], [-3.777, 0.727, -2.313], [0.0, 2.907, -2.313], [-1.259, 0.727, -2.313], [-3.777, -0.727, -1.799], [-1.259, 3.634, -1.799], [-2.518, 1.454, -1.799], [-5.036, 1.454, -1.799], [0.0, 1.454, -1.799], [-3.777, -0.727, -0.257], [-1.259, 3.634, -0.257], [-2.518, 1.454, -0.257], [-5.036, 1.454, -0.257], [0.0, 1.454, -0.257], [-2.518, 0.0, 0.257], [0.0, 4.361, 0.257], [-1.259, 2.18, 0.257], [-3.777, 2.18, 0.257], [-5.036, 0.0, 0.257], [-2.518, 0.0, 1.799], [0.0, 4.361, 1.799], [-1.259, 2.18, 1.799], [-3.777, 2.18, 1.799], [-5.036, 0.0, 1.799], [-1.259, 0.727, 2.313], [-5.036, -1.454, 2.313], [0.0, 2.907, 2.313], [-2.518, 2.907, 2.313], [-3.777, 0.727, 2.313], [-1.255, 0.72, 3.853], [-5.034, -1.464, 3.85], [0.0, 2.9, 3.851], [-2.519, 2.905, 3.851], [-3.779, 0.721, 3.856], [-3.781, -0.736, 4.359], [-1.256, 3.624, 4.358], [-5.039, 1.447, 4.368], [-2.516, 1.452, 4.359], [0.005, 1.447, 4.364], [-3.78, -0.733, 5.895], [-1.264, 3.624, 5.896], [-5.036, 1.455, 5.913], [-0.0, 1.456, 5.91], [-2.52, 1.452, 5.902], [-2.521, -0.007, 6.397], [-6.306, 2.176, 6.403], [-5.032, -0.001, 6.416], [-1.265, 2.179, 6.418], [-3.772, 2.18, 6.419], [-2.526, 0.027, 7.933], [-6.3, 2.184, 7.967], [-5.037, 0.002, 7.978], [-1.236, 2.177, 7.992], [-3.8, 2.188, 7.993], [-1.27, 0.726, 8.458], [-3.775, 0.737, 8.461], [-6.271, 0.71, 8.471], [-5.066, -1.473, 8.474], [-2.515, 2.949, 8.532], [-2.519, 3.323, 10.071], [-0.31, 4.022, 10.246], [-4.734, -0.335, 10.248], [-2.521, 1.264, 10.259], [-2.522, -0.735, 12.085], [-4.646, 1.525, 12.25], [-0.402, 1.522, 12.25], [-2.523, 1.444, 13.678], [-4.585, -0.635, 13.686], [-0.459, 3.721, 13.687], [-4.637, 1.537, 14.976], [-2.522, -0.72, 14.971], [-0.409, 1.533, 14.976], [-0.428, 3.694, 16.476], [-4.618, -0.666, 16.476], [-2.523, 1.496, 16.461], [-4.619, 1.501, 18.228], [-2.524, -0.656, 18.243], [-0.429, 1.501, 18.228], [-0.409, 3.664, 19.73], [-4.637, -0.699, 19.728], [-2.524, 1.57, 19.734]]}, "structure_relaxed_in_r2scan": {"lattice_angstrom": [[0.0, 4.361, 0.0], [-6.294, -2.18, 0.0], [-2.528, -1.897, 36.772]], "species": ["Cu", "Cu", "Cu", "Ti", "Ti", "Ti", "Ti", "Ti", "Ti", "C", "C", "C", "C", "C", "C", "C", "C", "C", "C", "C", "C", "C", "C", "C", "C", "C", "C", "C", "C", "C", "C", "C", "C", "C", "C", "C", "C", "C", "C", "C", "C", "C", "C", "C", "C", "C", "C", "C", "C", "C", "C", "C", "C", "C", "C", "C", "C", "C", "C", "C", "C", "C", "C", "C", "C", "C", "C", "C", "C", "C", "C", "C", "C", "C", "C", "C", "C", "C", "C", "C", "C", "C", "C", "C", "C", "C", "C", "C", "C", "C", "C", "C", "C", "C", "C", "C", "C", "C", "C", "C", "C", "C", "C", "C", "C", "C", "C", "C", "C", "C", "C", "Ti", "Ti", "Ti", "Ti", "Ti", "Ti", "Cu", "Cu", "Cu", "Cu", "Cu", "Cu", "Ti", "Ti", "Ti", "Ti", "Ti", "Ti", "Cu", "Cu", "Cu"], "cartesian_positions_angstrom": [[-4.218, 1.274, -15.74], [-2.073, 3.471, -15.739], [0.004, 1.329, -15.729], [-2.127, 1.317, -14.307], [-4.167, -0.876, -14.312], [0.003, 3.518, -14.17], [-0.007, 1.602, -12.259], [-2.225, 3.248, -12.348], [-4.071, 1.061, -12.342], [-6.295, 1.702, -12.176], [-6.293, 2.125, -10.585], [-2.546, 0.024, -10.539], [-3.752, 2.206, -10.538], [-1.253, 2.186, -10.518], [-5.047, 0.008, -10.518], [-1.28, 0.722, -10.072], [-5.017, -1.455, -10.069], [-2.516, 2.916, -10.033], [-3.781, 0.736, -10.032], [-0.003, 2.895, -9.988], [-1.254, 0.726, -8.488], [-5.038, -1.455, -8.486], [-2.511, 2.913, -8.474], [-3.787, 0.734, -8.473], [-0.003, 2.91, -8.46], [-2.519, 1.454, -7.977], [-3.775, -0.724, -7.975], [0.001, 1.451, -7.97], [-5.041, 1.459, -7.961], [-1.259, 3.64, -7.962], [-3.778, -0.728, -6.425], [-2.516, 1.458, -6.427], [0.003, 1.452, -6.426], [-5.037, 1.459, -6.42], [-1.262, 3.636, -6.42], [-3.777, 2.18, -5.91], [-2.519, 0.004, -5.914], [-6.298, 2.183, -5.909], [-5.034, 0.003, -5.912], [-1.256, 2.18, -5.912], [-3.775, 2.181, -4.367], [-2.518, 0.0, -4.371], [-0.0, 4.361, -4.368], [-5.036, 0.0, -4.37], [-1.258, 2.181, -4.369], [-5.035, -1.452, -3.855], [-2.517, 2.908, -3.854], [-3.776, 0.726, -3.856], [0.001, 2.907, -3.853], [-1.26, 0.727, -3.854], [-5.036, -1.454, -2.313], [-2.518, 2.907, -2.313], [-3.777, 0.727, -2.313], [0.0, 2.907, -2.313], [-1.259, 0.727, -2.313], [-3.777, -0.727, -1.799], [-1.259, 3.634, -1.799], [-2.518, 1.454, -1.799], [-5.036, 1.454, -1.799], [0.0, 1.454, -1.799], [-3.777, -0.727, -0.257], [-1.259, 3.634, -0.257], [-2.518, 1.454, -0.257], [-5.036, 1.454, -0.257], [0.0, 1.454, -0.257], [-2.518, 0.0, 0.257], [0.0, 4.361, 0.257], [-1.259, 2.18, 0.257], [-3.777, 2.18, 0.257], [-5.036, 0.0, 0.257], [-2.518, 0.0, 1.799], [0.0, 4.361, 1.799], [-1.259, 2.18, 1.799], [-3.777, 2.18, 1.799], [-5.036, 0.0, 1.799], [-1.259, 0.727, 2.313], [-5.036, -1.454, 2.313], [0.0, 2.907, 2.313], [-2.518, 2.907, 2.313], [-3.777, 0.727, 2.313], [-1.257, 0.719, 3.856], [-5.038, -1.46, 3.856], [0.005, 2.899, 3.856], [-2.515, 2.902, 3.851], [-3.775, 0.72, 3.854], [-3.776, -0.736, 4.362], [-1.254, 3.624, 4.363], [-5.031, 1.447, 4.37], [-2.516, 1.45, 4.364], [-0.002, 1.447, 4.373], [-3.773, -0.738, 5.904], [-1.256, 3.625, 5.904], [-5.032, 1.446, 5.92], [-0.001, 1.446, 5.923], [-2.516, 1.452, 5.909], [-2.515, -0.007, 6.398], [-6.298, 2.167, 6.419], [-5.027, -0.014, 6.414], [-1.263, 2.179, 6.434], [-3.77, 2.177, 6.434], [-2.519, 0.015, 7.928], [-6.296, 2.173, 7.979], [-5.034, -0.009, 7.976], [-1.241, 2.183, 8.017], [-3.792, 2.185, 8.017], [-1.268, 0.719, 8.462], [-3.768, 0.721, 8.462], [-6.269, 0.703, 8.483], [-5.059, -1.479, 8.483], [-2.516, 2.968, 8.53], [-2.518, 3.385, 10.119], [-0.296, 4.017, 10.294], [-4.742, -0.337, 10.286], [-2.512, 1.304, 10.207], [-2.524, -0.619, 12.113], [-4.648, 1.593, 12.258], [-0.391, 1.583, 12.252], [-2.524, 1.565, 13.672], [-4.596, -0.562, 13.686], [-0.449, 3.786, 13.683], [-4.63, 1.606, 14.987], [-2.523, -0.616, 14.966], [-0.416, 1.597, 14.984], [-0.431, 3.766, 16.481], [-4.618, -0.592, 16.481], [-2.523, 1.583, 16.472], [-4.617, 1.585, 18.235], [-2.525, -0.594, 18.244], [-0.43, 1.581, 18.235], [-0.418, 3.745, 19.729], [-4.632, -0.604, 19.733], [-2.525, 1.607, 19.751]]}}, {"contact_face": "(001)", "contact_strains_percent": [3.4, -0.5], "area_angstrom2": 49.4, "formula": "C164Cu20Ti30", "electron_barrier_eV": 3.82, "hole_barrier_eV": 1.48, "interface_energy_J_per_m2": 1.98, "k_mesh": [6, 2, 1], "largest_force_eV_per_angstrom": 0.189, "relaxation_settled": true, "thickest_mixed_layer_angstrom": 0.0, "contact_atoms": 50, "contact_atoms_over_3.6_angstrom_from_the_semiconductors": 38, "structure_from_the_learned_potential": {"lattice_angstrom": [[0.0, 4.361, 0.0], [-11.33, -2.18, 0.0], [2.774, -1.616, 34.042]], "species": ["Cu", "Cu", "Cu", "Cu", "Cu", "Ti", "Ti", "Ti", "Ti", "Ti", "Ti", "Ti", "Ti", "Ti", "Ti", "C", "C", "C", "C", "C", "C", "C", "C", "C", "C", "C", "C", "C", "C", "C", "C", "C", "C", "C", "C", "C", "C", "C", "C", "C", "C", "C", "C", "C", "C", "C", "C", "C", "C", "C", "C", "C", "C", "C", "C", "C", "C", "C", "C", "C", "C", "C", "C", "C", "C", "C", "C", "C", "C", "C", "C", "C", "C", "C", "C", "C", "C", "C", "C", "C", "C", "C", "C", "C", "C", "C", "C", "C", "C", "C", "C", "C", "C", "C", "C", "C", "C", "C", "C", "C", "C", "C", "C", "C", "C", "C", "C", "C", "C", "C", "C", "C", "C", "C", "C", "C", "C", "C", "C", "C", "C", "C", "C", "C", "C", "C", "C", "C", "C", "C", "C", "C", "C", "C", "C", "C", "C", "C", "C", "C", "C", "C", "C", "C", "C", "C", "C", "C", "C", "C", "C", "C", "C", "C", "C", "C", "C", "C", "C", "C", "C", "C", "C", "C", "C", "C", "C", "C", "C", "C", "C", "C", "C", "C", "C", "C", "C", "C", "C", "Ti", "Ti", "Ti", "Ti", "Ti", "Ti", "Ti", "Ti", "Ti", "Ti", "Cu", "Cu", "Cu", "Cu", "Cu", "Cu", "Cu", "Cu", "Cu", "Cu", "Ti", "Ti", "Ti", "Ti", "Ti", "Ti", "Ti", "Ti", "Ti", "Ti", "Cu", "Cu", "Cu", "Cu", "Cu"], "cartesian_positions_angstrom": [[-4.246, -0.58, -13.53], [-2.065, 1.579, -13.528], [-11.031, 1.514, -13.479], [-6.605, 1.552, -13.481], [-8.819, -0.756, -13.435], [-4.299, 1.609, -12.166], [-2.01, 3.774, -12.167], [-11.165, -0.676, -12.137], [-6.476, -0.65, -12.136], [-8.817, 1.41, -12.025], [-4.128, -0.636, -10.281], [-2.176, 1.537, -10.281], [-8.82, -0.936, -10.252], [-6.464, 1.804, -10.209], [-11.172, 1.799, -10.21], [-8.812, 1.137, -10.053], [-8.806, 0.792, -8.549], [-2.541, 2.883, -8.515], [-3.753, 0.707, -8.51], [-5.066, 2.881, -8.499], [-1.228, 0.696, -8.497], [-10.085, -1.445, -8.473], [-7.548, -1.441, -8.474], [-6.287, 0.712, -8.433], [-0.006, 2.887, -8.428], [-5.019, 1.441, -7.996], [-1.274, 3.614, -7.999], [-2.508, 1.425, -8.007], [-8.818, -0.721, -7.992], [-3.779, 3.604, -8.009], [-11.332, -0.729, -7.98], [-6.296, -0.728, -7.982], [-7.531, 1.472, -7.963], [-10.084, 1.465, -7.968], [-1.256, 3.624, -6.42], [-5.026, 1.456, -6.419], [-3.775, -0.732, -6.436], [-8.806, -0.715, -6.412], [-2.504, 1.45, -6.435], [0.005, 1.445, -6.422], [-7.552, 1.457, -6.404], [-6.295, -0.729, -6.418], [-10.063, 1.453, -6.408], [-2.515, -0.007, -5.925], [-5.032, -0.003, -5.92], [-3.771, 2.175, -5.927], [-10.076, -0.003, -5.912], [-6.287, 2.183, -5.907], [-7.545, 0.006, -5.899], [-1.252, 2.17, -5.916], [-0.0, 4.357, -5.91], [-8.807, 2.188, -5.904], [-5.027, -0.001, -4.376], [-3.768, 2.179, -4.375], [-2.51, -0.002, -4.37], [-10.06, -0.005, -4.361], [-1.25, 2.179, -4.369], [-7.546, -0.001, -4.36], [-6.29, 2.183, -4.363], [-11.322, 2.175, -4.368], [-8.808, 2.185, -4.362], [-5.028, 2.91, -3.859], [-2.51, 2.902, -3.853], [-3.773, 0.726, -3.857], [0.004, 2.904, -3.854], [-1.248, 0.725, -3.851], [-8.802, 0.729, -3.854], [-10.065, -1.463, -3.851], [-6.282, 0.728, -3.857], [-7.553, -1.452, -3.849], [-5.036, 2.907, -2.313], [-2.518, 2.907, -2.313], [-3.777, 0.727, -2.313], [0.0, 2.907, -2.313], [-1.259, 0.727, -2.313], [-8.812, 0.727, -2.313], [-10.071, -1.454, -2.313], [-6.294, 0.727, -2.313], [-7.553, -1.454, -2.313], [-3.777, -0.727, -1.799], [-1.259, 3.634, -1.799], [-2.518, 1.454, -1.799], [-10.071, 1.454, -1.799], [0.0, 1.454, -1.799], [-7.553, 1.454, -1.799], [-8.812, -0.727, -1.799], [-5.036, 1.454, -1.799], [-6.294, -0.727, -1.799], [-3.777, -0.727, -0.257], [-1.259, 3.634, -0.257], [-2.518, 1.454, -0.257], [-10.071, 1.454, -0.257], [0.0, 1.454, -0.257], [-7.553, 1.454, -0.257], [-8.812, -0.727, -0.257], [-5.036, 1.454, -0.257], [-6.294, -0.727, -0.257], [-2.518, 0.0, 0.257], [0.0, 4.361, 0.257], [-1.259, 2.18, 0.257], [-8.812, 2.18, 0.257], [-10.071, 0.0, 0.257], [-6.294, 2.18, 0.257], [-7.553, 0.0, 0.257], [-3.777, 2.18, 0.257], [-5.036, 0.0, 0.257], [-2.518, 0.0, 1.799], [0.0, 4.361, 1.799], [-1.259, 2.18, 1.799], [-8.812, 2.18, 1.799], [-10.071, 0.0, 1.799], [-6.294, 2.18, 1.799], [-7.553, 0.0, 1.799], [-3.777, 2.18, 1.799], [-5.036, 0.0, 1.799], [-1.259, 0.727, 2.313], [-10.071, -1.454, 2.313], [0.0, 2.907, 2.313], [-7.553, -1.454, 2.313], [-8.812, 0.727, 2.313], [-5.036, 2.907, 2.313], [-6.294, 0.727, 2.313], [-2.518, 2.907, 2.313], [-3.777, 0.727, 2.313], [-1.26, 0.725, 3.855], [-10.068, -1.455, 3.852], [0.01, 2.913, 3.856], [-7.558, -1.454, 3.856], [-8.81, 0.726, 3.853], [-5.029, 2.91, 3.855], [-6.289, 0.729, 3.856], [-2.514, 2.907, 3.851], [-3.776, 0.723, 3.85], [-1.256, 3.632, 4.365], [-6.296, -0.725, 4.365], [-2.523, 1.454, 4.367], [-8.816, -0.724, 4.37], [-10.06, 1.456, 4.37], [-3.767, 3.63, 4.368], [-5.028, 1.453, 4.37], [-11.327, -0.723, 4.363], [-7.552, 1.452, 4.362], [-1.25, 3.638, 5.909], [-2.522, 1.449, 5.91], [-6.294, -0.725, 5.914], [-5.032, 1.446, 5.916], [-10.07, 1.464, 5.917], [-8.818, -0.72, 5.916], [-7.56, 1.457, 5.908], [-3.774, 3.629, 5.916], [-11.324, -0.731, 5.909], [-1.259, 2.182, 6.4], [-7.56, 0.004, 6.412], [-6.296, 2.177, 6.407], [-2.514, -0.003, 6.415], [-5.032, -0.006, 6.417], [-11.32, 2.182, 6.42], [-10.076, 0.01, 6.425], [-8.809, 2.191, 6.421], [-3.776, 2.167, 6.426], [-1.264, 2.184, 7.964], [-6.292, 2.181, 7.968], [-5.047, -0.015, 7.969], [-2.501, -0.01, 7.972], [-7.564, 0.008, 7.99], [-11.326, -2.173, 7.99], [-10.079, 0.03, 8.004], [-8.815, 2.209, 7.998], [-3.778, 2.187, 8.002], [-6.3, 0.74, 8.416], [-1.252, 0.746, 8.426], [-2.504, 2.901, 8.469], [-5.052, 2.898, 8.469], [-0.036, 2.93, 8.492], [-10.06, -1.437, 8.496], [-7.525, -1.435, 8.486], [-8.83, 0.746, 8.494], [-3.777, 0.668, 8.536], [-3.78, 0.317, 10.046], [-1.436, 4.023, 10.208], [-6.127, -0.341, 10.209], [-3.778, 2.395, 10.249], [-10.424, -0.092, 10.274], [-8.463, 2.086, 10.271], [-3.782, 0.047, 12.022], [-1.445, 2.123, 12.131], [-6.122, 2.103, 12.134], [-10.59, 2.032, 12.157], [-8.304, -0.157, 12.157], [-3.781, 2.215, 13.433], [-1.565, -0.069, 13.473], [-5.997, -0.104, 13.476], [-10.541, -0.134, 13.512], [-8.35, 2.031, 13.516], [-6.055, 2.07, 14.747], [-3.786, 0.005, 14.738], [-10.62, 2.067, 14.776], [-8.264, -0.136, 14.777], [-1.504, 2.116, 14.742], [-8.313, 2.06, 16.179], [-6.037, -0.109, 16.174], [-1.529, -0.06, 16.159], [-10.563, -0.096, 16.17], [-3.784, 2.14, 16.146], [-6.043, 2.055, 17.89], [-3.79, -0.059, 17.861], [-10.593, 2.105, 17.86], [-8.297, -0.11, 17.873], [-1.511, 2.132, 17.852], [-8.323, 2.075, 19.291], [-6.04, -0.164, 19.299], [-1.565, -0.03, 19.255], [-10.531, -0.056, 19.256], [-3.768, 2.124, 19.29]]}, "structure_relaxed_in_r2scan": {"lattice_angstrom": [[0.0, 4.361, 0.0], [-11.33, -2.18, 0.0], [2.769, -1.698, 34.062]], "species": ["Cu", "Cu", "Cu", "Cu", "Cu", "Ti", "Ti", "Ti", "Ti", "Ti", "Ti", "Ti", "Ti", "Ti", "Ti", "C", "C", "C", "C", "C", "C", "C", "C", "C", "C", "C", "C", "C", "C", "C", "C", "C", "C", "C", "C", "C", "C", "C", "C", "C", "C", "C", "C", "C", "C", "C", "C", "C", "C", "C", "C", "C", "C", "C", "C", "C", "C", "C", "C", "C", "C", "C", "C", "C", "C", "C", "C", "C", "C", "C", "C", "C", "C", "C", "C", "C", "C", "C", "C", "C", "C", "C", "C", "C", "C", "C", "C", "C", "C", "C", "C", "C", "C", "C", "C", "C", "C", "C", "C", "C", "C", "C", "C", "C", "C", "C", "C", "C", "C", "C", "C", "C", "C", "C", "C", "C", "C", "C", "C", "C", "C", "C", "C", "C", "C", "C", "C", "C", "C", "C", "C", "C", "C", "C", "C", "C", "C", "C", "C", "C", "C", "C", "C", "C", "C", "C", "C", "C", "C", "C", "C", "C", "C", "C", "C", "C", "C", "C", "C", "C", "C", "C", "C", "C", "C", "C", "C", "C", "C", "C", "C", "C", "C", "C", "C", "C", "C", "C", "C", "Ti", "Ti", "Ti", "Ti", "Ti", "Ti", "Ti", "Ti", "Ti", "Ti", "Cu", "Cu", "Cu", "Cu", "Cu", "Cu", "Cu", "Cu", "Cu", "Cu", "Ti", "Ti", "Ti", "Ti", "Ti", "Ti", "Ti", "Ti", "Ti", "Ti", "Cu", "Cu", "Cu", "Cu", "Cu"], "cartesian_positions_angstrom": [[-4.237, -0.581, -13.529], [-2.063, 1.598, -13.523], [-11.03, 1.584, -13.474], [-6.591, 1.587, -13.479], [-8.819, -0.636, -13.448], [-4.278, 1.611, -12.132], [-2.023, 3.79, -12.126], [-11.176, -0.605, -12.146], [-6.456, -0.606, -12.152], [-8.813, 1.518, -12.042], [-4.141, -0.603, -10.282], [-2.165, 1.576, -10.28], [-8.811, -0.892, -10.222], [-6.448, 1.809, -10.225], [-11.18, 1.809, -10.223], [-8.813, 1.176, -10.075], [-8.809, 0.802, -8.529], [-2.527, 2.9, -8.494], [-3.767, 0.718, -8.493], [-5.074, 2.886, -8.49], [-1.221, 0.706, -8.491], [-10.086, -1.456, -8.465], [-7.538, -1.453, -8.466], [-6.296, 0.709, -8.44], [0.001, 2.888, -8.44], [-5.03, 1.44, -8.004], [-1.263, 3.621, -8.005], [-2.514, 1.437, -8.012], [-8.812, -0.733, -8.004], [-3.78, 3.616, -8.011], [-11.324, -0.726, -7.986], [-6.299, -0.725, -7.983], [-7.542, 1.462, -7.953], [-10.079, 1.457, -7.957], [-1.265, 3.628, -6.424], [-5.032, 1.451, -6.426], [-3.783, -0.733, -6.428], [-8.814, -0.714, -6.43], [-2.512, 1.444, -6.428], [0.003, 1.45, -6.417], [-7.552, 1.452, -6.408], [-6.292, -0.729, -6.415], [-10.068, 1.453, -6.411], [-2.519, -0.008, -5.923], [-5.035, 0.001, -5.918], [-3.775, 2.174, -5.928], [-10.073, 0.001, -5.908], [-6.29, 2.179, -5.91], [-7.552, -0.002, -5.912], [-1.257, 2.175, -5.918], [-0.003, 4.356, -5.913], [-8.811, 2.185, -5.913], [-5.033, -0.0, -4.369], [-3.775, 2.181, -4.373], [-2.523, -0.003, -4.369], [-10.07, -0.002, -4.365], [-1.262, 2.178, -4.368], [-7.554, -0.0, -4.367], [-6.293, 2.18, -4.367], [-11.334, 2.178, -4.369], [-8.813, 2.184, -4.366], [-5.034, 2.908, -3.857], [-2.519, 2.905, -3.857], [-3.777, 0.729, -3.857], [-0.001, 2.905, -3.856], [-1.263, 0.724, -3.857], [-8.812, 0.726, -3.854], [-10.074, -1.454, -3.854], [-6.294, 0.727, -3.855], [-7.553, -1.453, -3.854], [-5.036, 2.907, -2.313], [-2.518, 2.907, -2.313], [-3.777, 0.727, -2.313], [0.0, 2.907, -2.313], [-1.259, 0.727, -2.313], [-8.812, 0.727, -2.313], [-10.071, -1.454, -2.313], [-6.294, 0.727, -2.313], [-7.553, -1.454, -2.313], [-3.777, -0.727, -1.799], [-1.259, 3.634, -1.799], [-2.518, 1.454, -1.799], [-10.071, 1.454, -1.799], [0.0, 1.454, -1.799], [-7.553, 1.454, -1.799], [-8.812, -0.727, -1.799], [-5.036, 1.454, -1.799], [-6.294, -0.727, -1.799], [-3.777, -0.727, -0.257], [-1.259, 3.634, -0.257], [-2.518, 1.454, -0.257], [-10.071, 1.454, -0.257], [0.0, 1.454, -0.257], [-7.553, 1.454, -0.257], [-8.812, -0.727, -0.257], [-5.036, 1.454, -0.257], [-6.294, -0.727, -0.257], [-2.518, 0.0, 0.257], [0.0, 4.361, 0.257], [-1.259, 2.18, 0.257], [-8.812, 2.18, 0.257], [-10.071, 0.0, 0.257], [-6.294, 2.18, 0.257], [-7.553, 0.0, 0.257], [-3.777, 2.18, 0.257], [-5.036, 0.0, 0.257], [-2.518, 0.0, 1.799], [0.0, 4.361, 1.799], [-1.259, 2.18, 1.799], [-8.812, 2.18, 1.799], [-10.071, 0.0, 1.799], [-6.294, 2.18, 1.799], [-7.553, 0.0, 1.799], [-3.777, 2.18, 1.799], [-5.036, 0.0, 1.799], [-1.259, 0.727, 2.313], [-10.071, -1.454, 2.313], [0.0, 2.907, 2.313], [-7.553, -1.454, 2.313], [-8.812, 0.727, 2.313], [-5.036, 2.907, 2.313], [-6.294, 0.727, 2.313], [-2.518, 2.907, 2.313], [-3.777, 0.727, 2.313], [-1.259, 0.727, 3.855], [-10.073, -1.452, 3.859], [0.002, 2.909, 3.856], [-7.552, -1.452, 3.857], [-8.808, 0.727, 3.858], [-5.037, 2.906, 3.853], [-6.291, 0.727, 3.855], [-2.515, 2.908, 3.854], [-3.774, 0.726, 3.854], [-1.256, 3.635, 4.368], [-6.295, -0.725, 4.368], [-2.518, 1.455, 4.366], [-8.814, -0.727, 4.371], [-10.066, 1.454, 4.37], [-3.777, 3.629, 4.365], [-5.031, 1.455, 4.366], [-11.331, -0.724, 4.37], [-7.55, 1.455, 4.369], [-1.258, 3.636, 5.912], [-2.516, 1.453, 5.91], [-6.294, -0.724, 5.911], [-5.035, 1.451, 5.91], [-10.071, 1.461, 5.927], [-8.811, -0.722, 5.927], [-7.547, 1.457, 5.918], [-3.776, 3.627, 5.91], [-11.333, -0.722, 5.918], [-1.262, 2.184, 6.417], [-7.554, 0.004, 6.422], [-6.289, 2.184, 6.416], [-2.522, 0.001, 6.408], [-5.03, -0.0, 6.409], [-11.328, 2.187, 6.423], [-10.076, 0.006, 6.426], [-8.804, 2.185, 6.426], [-3.776, 2.167, 6.426], [-1.266, 2.177, 7.985], [-6.289, 2.176, 7.983], [-5.046, -0.003, 7.953], [-2.51, -0.005, 7.952], [-7.562, 0.014, 8.001], [-11.32, -2.165, 8.003], [-10.074, 0.022, 8.009], [-8.809, 2.2, 8.008], [-3.778, 2.188, 8.0], [-6.297, 0.743, 8.438], [-1.259, 0.743, 8.436], [-2.504, 2.91, 8.462], [-5.052, 2.91, 8.462], [-0.041, 2.929, 8.487], [-10.06, -1.44, 8.49], [-7.514, -1.432, 8.487], [-8.822, 0.74, 8.492], [-3.777, 0.655, 8.526], [-3.777, 0.279, 10.071], [-1.411, 4.008, 10.22], [-6.142, -0.354, 10.223], [-3.779, 2.347, 10.219], [-10.426, -0.119, 10.277], [-8.449, 2.06, 10.279], [-3.778, -0.062, 12.039], [-1.414, 2.062, 12.143], [-6.135, 2.063, 12.149], [-10.568, 2.028, 12.123], [-8.313, -0.154, 12.129], [-3.772, 2.093, 13.444], [-1.561, -0.126, 13.47], [-6.0, -0.129, 13.476], [-10.527, -0.14, 13.521], [-8.354, 2.039, 13.526], [-6.055, 2.054, 14.769], [-3.784, -0.096, 14.748], [-10.623, 2.048, 14.778], [-8.261, -0.133, 14.785], [-1.496, 2.061, 14.763], [-8.319, 2.059, 16.204], [-6.032, -0.127, 16.192], [-1.53, -0.119, 16.178], [-10.558, -0.12, 16.192], [-3.781, 2.07, 16.177], [-6.041, 2.054, 17.882], [-3.79, -0.11, 17.867], [-10.594, 2.064, 17.867], [-8.292, -0.118, 17.881], [-1.503, 2.064, 17.856], [-8.326, 2.062, 19.297], [-6.038, -0.142, 19.311], [-1.561, -0.105, 19.274], [-10.529, -0.106, 19.281], [-3.767, 2.069, 19.29]]}}], "notes_on_the_results": {"notes": ["the search could add or remove atoms at the chemical potentials given, as if from a reservoir, and the interface energy includes what that gained; had the two crystals been their only source, with pure elements left over, the same cells would give 2.06 J/m², or less if those elements reacted in turn"]}, "run_times": ["structure search with the learned potential PET-MAD, 2 runs (132 to 214 atoms): 586 to 1,205 s each on 16 vCPUs (AMD EPYC).", "r²SCAN relaxation in our DFT code, 2 runs (132 to 214 atoms): 477 to 1,170 s each on 16 vCPUs (Intel Xeon).", "r²SCAN single point in our DFT code (132 atoms): 448 s on 16 vCPUs (Intel Xeon).", "r²SCAN single point in our DFT code (214 atoms): 103 s on 16 vCPUs (AMD EPYC)."]}